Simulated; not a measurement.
{"series": "Crystals of Zn with 1 ligand bound by 1 C, 1 ligand bound by 2 N", "what_changes": "the ligands, or the crystal's form", "about": "These values are gathered from the members' own records, and the series may have further members that aren't given here. A pair of members is compared in the methods that have both. The methods disagree on it if two put it in opposite orders, each by more than any stated margin, and it's otherwise too close to tell if one is within that margin. Signs are counted likewise. A percentage is null where the mean size is within the margin. Agreement between methods doesn't show that they're right.", "quantities": [{"quantity": "the static energy of sublimation, in kJ/mol", "methods_and_checks": ["Plane-wave PAW DFT in VASP 6.6.1, at 520 eV, without spin–orbit coupling. rev-vdW-DF2 relaxed the crystal, with its cell and in its starting symmetry unless a mode at Γ proved clearly unstable, and the free molecule. r²SCAN-D4, r²SCAN+rVV10 and, in all but the dearest crystals, PBE0-D4 are single points on those structures. The compound is taken to stay this crystal and to evaporate whole: melting, other crystal forms, the loss of a ligand and decomposition weren't calculated, so a value doesn't show that it can be sublimed. In a check against measurements, rev-vdW-DF2 met our marks for enthalpies and temperatures, but missed our mark for changes between like compounds. They're mostly halides, carbonyls, cyclopentadienyls and β-diketonates, with no amide or alkoxide. Some vibrations, single points and gases' shapes were redone after its first scores. On 69 measured crystals the enthalpy's mean error was 13% in rev-vdW-DF2, 13% in r²SCAN-D4, 19% in r²SCAN+rVV10 and 11% in PBE0-D4, with biases of +8%, +3%, +17% and +3%. Part of that is the measurements', as two of one compound differ by 13% on average, in the 39 that have several. In rev-vdW-DF2 the change between 92 like pairs was off by 14 kJ/mol (81% of its mean size), with the right sign in 40 of the 53 changes of 10 kJ/mol or more. On 29, the kelvins at which a measured pressure is reached were off by 8%, 12%, 8% and 12%, in that order of methods, and the pressures by a mean 1.0, 1.6, 1.0 and 1.7 powers of ten. For the 16 metal-organics, hypothetical packings included, log10 of the calculated pressure over the measured one averaged +1.2, +1.9, +0.1 and +2.4, and 9 M(acac)3's entropies of sublimation were 12 to 20% too high, which r²SCAN+rVV10's high enthalpies offset. Hypothetical packings were off by 24% in 25 enthalpies and 15% in 6 temperatures, in rev-vdW-DF2. The worst temperature, ZrBr4's, was off by -44%."], "members": [{"member": "Zn(C8H11N2)(Et) (C8H11N2 is CC(C)N=Cc1ccc[n-]1; Et is C[CH2-]) in P2_1/c, COD 4000904", "rev-vdW-DF2": 105.1, "r²SCAN-D4": 105.5, "r²SCAN+rVV10": 115.5, "PBE0-D4": 102.9}, {"member": "Zn(C8H11N2)(tBu) (C8H11N2 is CC(C)N=Cc1ccc[n-]1; tBu is C[C-](C)C) in P2_1/c, COD 7100280", "rev-vdW-DF2": 111.8, "r²SCAN-D4": 108.9, "r²SCAN+rVV10": 121.1, "PBE0-D4": 105.8}, {"member": "Zn(C12H27N2Si)(Et) (C12H27N2Si is CC(C)(C)[N-][Si](C)(C)CN1CCCCC1; Et is C[CH2-]) in P-1, COD 7107698", "rev-vdW-DF2": 119.3, "r²SCAN-D4": 107.8, "r²SCAN+rVV10": 123.1, "PBE0-D4": 102.4}, {"member": "Zn(C19H27N2)(Me) (C19H27N2 is c1ccc([N-]C2CCCCC2)c(=NC2CCCCC2)cc1; Me is [CH3-]) in P-1, COD 7101348", "rev-vdW-DF2": 143.6, "r²SCAN-D4": 131.0, "r²SCAN+rVV10": 148.4, "PBE0-D4": 124.0}], "agreement": {"margin": 2.0, "all methods": {"on_each_member's_sign": {"agree": 4, "disagree": 0}, "on_each_pair's_order": {"agree": 4, "disagree": 1, "too_close_to_tell": 1}}, "r²SCAN-D4 against rev-vdW-DF2": {"on_each_member's_sign": {"agree": 4, "disagree": 0}, "on_each_pair's_order": {"agree": 5, "disagree": 0, "too_close_to_tell": 1}, "mean_difference": -6.65, "mean_absolute_difference_as_percent_of_the_mean_size": 5.7, "mean_absolute_difference_in_changes_between_members_as_percent_of_their_mean_size": 38.7}, "r²SCAN+rVV10 against rev-vdW-DF2": {"on_each_member's_sign": {"agree": 4, "disagree": 0}, "on_each_pair's_order": {"agree": 5, "disagree": 0, "too_close_to_tell": 1}, "mean_difference": 7.08, "mean_absolute_difference_as_percent_of_the_mean_size": 5.9, "mean_absolute_difference_in_changes_between_members_as_percent_of_their_mean_size": 19.8}, "PBE0-D4 against rev-vdW-DF2": {"on_each_member's_sign": {"agree": 4, "disagree": 0}, "on_each_pair's_order": {"agree": 4, "disagree": 1, "too_close_to_tell": 1}, "mean_difference": -11.2, "mean_absolute_difference_as_percent_of_the_mean_size": 9.3, "mean_absolute_difference_in_changes_between_members_as_percent_of_their_mean_size": 51.3}}}]}